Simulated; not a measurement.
{"formula": "SrSnTe2", "space_group": "R-3m", "property": "band gap", "method": {"name": "HSE06, without phonons or spin–orbit coupling, but for the values that name the coupling", "program": "dft", "known_error": "In our tests on 150 semiconductors to which it gave 1 to 4 eV, HSE06 missed the measured gap by 0.3 eV on average, and was up to about 1 eV too narrow in ionic ones."}, "notes": ["The change that spin–orbit coupling makes to the gap is from HSE06 made self-consistent with it.", "In our tests on 16 gaps under 4 eV, HSE06 with the coupling was 0.2 eV narrower than measured on average, and it can be 1 eV narrower in an ionic crystal.", "Coordinates of k are in the reciprocal axes of the conventional cell."], "structure": {"cell": {"a": 4.603, "c": 22.794}, "sites": [["Sr", "3a", 0, 0, 0], ["Sn", "3b", 0, 0, 0.5], ["Te", "6c", 0, 0, 0.2462]], "relaxed_in": "r²SCAN+rVV10", "starting_structure": "a calculated one from the Alexandria database"}, "values": {"band_gap_eV": 1.66, "gap_type": "direct", "valence_top_at": "zone-boundary point k = (0, 0, 1.5)", "conduction_bottom_at": "zone-boundary point k = (0, 0, 1.5)", "least_direct_gap_eV": 1.66, "band_gap_with_spin_orbit_eV": 1.48, "least_direct_gap_with_spin_orbit_eV": 1.48}, "ground_state": {"method": "r²SCAN+rVV10", "program": "dft", "energy_above_hull_meV_per_atom": 60, "band_gap_eV": 1.44, "band_gap_with_spin_orbit_eV": 1.27, "magnetic_order": "none"}, "notes_on_the_results": {"notes": ["The remaining notes are on the crystal's structure and ground state.", "Another structure of this formula, one from OQMD in space group P4/mmm, lies 29 meV per atom below the crystal."]}, "run_times": {"this_property": ["HSE06 single point with band energies (4 atoms, 108 k-points, bands at 1 k-point): 10 s on 16 vCPUs (AMD EPYC).", "HSE06 single point (4 atoms, 32 k-points): 7 s on 16 vCPUs (Intel Xeon).", "HSE06+SOC single point (4 atoms, 32 k-points): 16 s on 16 vCPUs (AMD EPYC).", "Together these used 8.8 vCPU-minutes."]}}